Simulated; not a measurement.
{"material": "amorphous Hf₃₅Al₂₃Si₂₂Zr₂₀ oxide", "family": "amorphous high-κ oxides", "design": {"base": "Hf", "second": "Si", "second_percent": 22, "third": "Al", "third_percent": 23, "fourth": "Zr", "fourth_percent": 20, "nitrogen": 0}, "nominal_atomic_percent": {"Al": 7.97, "Hf": 12.13, "O": 65.34, "Si": 7.63, "Zr": 6.93}, "method": "One cell of this glass, which learned potentials quenched from the melt and DFT then relaxed. One cell's values scatter about the glass's. Springs kept the hot anions from pairing. So fast a quench leaves more disorder than a real glass has, and the composition may really crystallise or unmix. VASP then calculated the cells in r²SCAN+rVV10 at one k-point, without spin. A cell counts as relaxed if no force is over 0.15 eV/Å. A learned potential proposes how the ions follow a strain or a field, and directions in which it slides are pinned. That can leave one cell's modulus a fifth too high. The moduli are Voigt's averages, an upper bound. Neighbours are counted within 1.32 times the cation's usual distance to its three nearest anions, and their means are over the cations. The mean bond length averages each kind of bond's median. The formation energy is from the elements' crystals and molecules, whose runs had their own cutoff and k-meshes, with no correction. The electrons' responses are plain r²SCAN's. The spectrum is of independent electrons on a finer mesh, with the empty bands raised by HSE06's shift. Tauc's line is fitted where α is 30,000 to 200,000 per cm, and no gap is given where it ends well below the cells' lowest transitions. The index is at 633 nm, from ε∞ in a finite field, with that spectrum's dispersion.", "check_against_measurements": {"summary": "Against measurements on dense films and bulk glasses of oxides and oxynitrides, this method's mean error, and its root-mean-square error in a change, were: density 1% low and 5% (45 cases); Young's modulus 18% low and 21% (29 cases); index 1% high and 3% (34 cases); dielectric constant κ 3% low and 37% (76 cases); Tauc gap 13% low and 23% (31 cases, and 1 with no value). Over amorphous materials of all sorts, they were 1% high and 2% for 50 bond lengths, and 1% high and 13% for 53 coordination numbers. No formation energy or thermal conductivity was compared.", "properties": {"density": {"bar": "met", "least_change_taken_as_resolved": "12%"}, "Young's modulus": {"bar": "missed, with an error in a change of 21% (23% among films), against a bar of 11% and 64% for predicting no change", "least_change_taken_as_resolved": "26%"}, "refractive index": {"bar": "missed, with an error in a change of 4.1% among films, against a bar of 3.5% and 19% for predicting no change", "least_change_taken_as_resolved": "7%"}, "dielectric constant κ": {"bar": "missed, with an error in a change of 37% (45% among films), against a bar of 15% and 90% for predicting no change", "least_change_taken_as_resolved": "57%"}, "Tauc gap": {"bar": "missed, with an error in a change of 23%, against a bar of 9% and 39% for predicting no change", "least_change_taken_as_resolved": "26%"}, "mean bond length": {"bar": "missed, with an error in a change of 2.7% among films, against a bar of 2% and 22% for predicting no change", "least_change_taken_as_resolved": "4%"}, "mean coordination number": {"bar": "missed, with an error in a change of 13% (15% among films), against a bar of 10% and 69% for predicting no change", "least_change_taken_as_resolved": "17%"}}}, "atoms_in_the_cell": {"Al": 8, "Hf": 12, "O": 66, "Si": 8, "Zr": 7}, "density_g_per_cm3": 5.442, "youngs_modulus_gpa": 89.812, "mean_coordination": 5.143, "mean_bond_length_angstrom": 1.946, "formation_energy_ev_per_atom": -3.375, "static_dielectric_constant": 12.17, "refractive_index": 1.855, "tauc_gap_ev": 5.491, "bulk_modulus_gpa": 52.362, "shear_modulus_gpa": 36.986, "electronic_dielectric_constant": 3.358, "hse06_gap_between_levels_at_gamma_ev": 4.74, "failures": [], "structure_from_the_learned_potential": {"cubic_cell_side_angstrom": 10.926, "positions_angstrom": {"Al": [[7.357, 9.911, 7.826], [5.29, 10.487, 5.279], [8.656, 0.254, 0.604], [9.672, 2.77, 9.822], [10.317, 9.099, 0.849], [7.801, 6.301, 5.73], [7.116, 4.655, 8.968], [0.882, 0.182, 1.946]], "Hf": [[0.315, 6.738, 5.747], [1.152, 7.0, 9.404], [1.971, 5.636, 1.518], [5.058, 10.539, 2.099], [3.712, 3.029, 8.445], [2.73, 9.148, 0.268], [6.273, 3.019, 5.89], [3.228, 1.999, 3.57], [7.439, 4.672, 3.122], [6.811, 1.586, 9.165], [4.864, 3.443, 0.935], [4.227, 6.584, 9.222]], "O": [[0.477, 4.861, 2.583], [6.197, 2.676, 10.606], [4.2, 10.445, 10.684], [2.224, 1.57, 8.913], [8.28, 6.543, 3.82], [7.029, 3.16, 7.928], [5.923, 4.713, 1.976], [9.301, 7.021, 6.466], [5.381, 8.238, 9.43], [8.58, 1.473, 10.326], [10.006, 6.632, 9.08], [7.735, 6.654, 10.631], [7.667, 5.904, 7.816], [2.192, 6.22, 5.832], [3.431, 9.448, 2.054], [4.491, 1.662, 1.78], [4.698, 6.069, 4.831], [4.278, 0.28, 3.91], [8.753, 2.298, 5.914], [10.729, 0.55, 6.607], [3.368, 3.36, 10.398], [4.618, 3.234, 4.504], [6.107, 8.955, 1.316], [5.465, 5.072, 9.531], [8.186, 8.491, 8.357], [0.762, 9.426, 2.48], [10.17, 0.004, 1.406], [0.839, 7.736, 7.473], [5.956, 1.161, 5.788], [3.17, 4.16, 1.879], [3.022, 6.967, 0.054], [8.899, 0.479, 4.077], [5.814, 9.901, 7.024], [1.71, 1.666, 2.187], [8.832, 4.685, 1.786], [0.72, 8.507, 10.772], [8.712, 9.096, 3.141], [0.581, 5.698, 10.923], [7.435, 0.263, 1.875], [4.859, 1.363, 8.498], [10.353, 2.705, 3.811], [10.717, 4.922, 5.157], [8.264, 0.478, 7.674], [6.636, 10.447, 9.423], [1.505, 8.65, 5.033], [10.675, 7.52, 3.889], [10.051, 2.442, 8.183], [3.024, 10.405, 7.134], [4.361, 7.184, 7.181], [8.806, 9.52, 10.906], [6.434, 10.081, 3.911], [1.624, 10.892, 0.324], [6.672, 7.586, 5.789], [7.271, 4.737, 5.23], [2.869, 8.563, 8.966], [1.973, 3.667, 4.308], [2.517, 5.686, 8.685], [0.171, 2.806, 10.791], [9.718, 7.474, 1.534], [2.114, 7.153, 2.794], [8.643, 4.219, 9.875], [4.805, 4.029, 6.978], [2.079, 1.088, 4.927], [4.326, 8.77, 5.263], [2.465, 3.057, 6.874], [7.616, 2.735, 3.689]], "Si": [[1.249, 8.281, 3.49], [9.476, 1.418, 7.11], [0.411, 4.021, 3.948], [8.956, 2.074, 4.313], [8.816, 7.043, 8.071], [5.101, 7.38, 5.669], [7.858, 10.455, 3.285], [9.238, 7.598, 3.085]], "Zr": [[9.406, 5.672, 0.22], [7.011, 8.501, 10.619], [1.721, 1.101, 6.796], [4.524, 10.147, 8.728], [3.421, 4.614, 5.532], [1.892, 1.979, 10.88], [2.696, 8.416, 6.742]]}}, "structure_relaxed_by_dft": {"cubic_cell_side_angstrom": 10.928, "positions_angstrom": {"Al": [[7.356, 9.909, 7.834], [5.295, 10.492, 5.288], [8.653, 0.25, 0.593], [9.677, 2.759, 9.819], [10.315, 9.092, 0.832], [7.816, 6.297, 5.735], [7.128, 4.648, 8.982], [0.875, 0.172, 1.935]], "Hf": [[0.317, 6.742, 5.742], [1.159, 6.974, 9.402], [1.991, 5.615, 1.511], [5.048, 10.532, 2.121], [3.7, 3.083, 8.46], [2.724, 9.136, 0.259], [6.274, 3.027, 5.897], [3.24, 2.021, 3.559], [7.408, 4.701, 3.128], [6.808, 1.587, 9.15], [4.88, 3.441, 0.936], [4.241, 6.589, 9.222]], "O": [[0.484, 4.865, 2.571], [6.213, 2.689, 10.601], [4.191, 10.45, 10.685], [2.226, 1.598, 8.918], [8.277, 6.549, 3.824], [7.04, 3.166, 7.928], [5.904, 4.76, 1.958], [9.314, 7.016, 6.479], [5.376, 8.245, 9.446], [8.582, 1.465, 10.313], [10.016, 6.63, 9.087], [7.746, 6.648, 10.622], [7.674, 5.897, 7.826], [2.205, 6.242, 5.821], [3.417, 9.448, 2.052], [4.518, 1.659, 1.784], [4.716, 6.061, 4.84], [4.281, 0.283, 3.919], [8.735, 2.307, 5.902], [10.727, 0.564, 6.567], [3.372, 3.363, 10.428], [4.625, 3.241, 4.514], [6.101, 8.948, 1.33], [5.467, 5.065, 9.53], [8.177, 8.487, 8.373], [0.764, 9.414, 2.461], [10.169, 10.922, 1.391], [0.858, 7.716, 7.473], [5.964, 1.159, 5.796], [3.168, 4.112, 1.913], [3.016, 6.953, 0.051], [8.884, 0.493, 4.067], [5.804, 9.907, 7.038], [1.723, 1.643, 2.19], [8.821, 4.705, 1.81], [0.718, 8.492, 10.759], [8.718, 9.099, 3.142], [0.595, 5.681, 10.924], [7.43, 0.26, 1.863], [4.849, 1.391, 8.51], [10.349, 2.712, 3.803], [10.715, 4.93, 5.152], [8.263, 0.472, 7.664], [6.631, 10.454, 9.425], [1.506, 8.65, 5.031], [10.682, 7.518, 3.881], [10.044, 2.44, 8.173], [3.003, 10.41, 7.163], [4.364, 7.184, 7.183], [8.797, 9.515, 10.903], [6.436, 10.077, 3.919], [1.621, 10.885, 0.311], [6.686, 7.588, 5.805], [7.277, 4.735, 5.24], [2.873, 8.534, 8.969], [1.968, 3.669, 4.314], [2.542, 5.646, 8.687], [0.167, 2.802, 10.799], [9.717, 7.472, 1.527], [2.114, 7.139, 2.787], [8.652, 4.21, 9.884], [4.807, 4.038, 6.99], [2.114, 1.124, 4.954], [4.332, 8.771, 5.263], [2.451, 3.1, 6.888], [7.605, 2.758, 3.661]], "Si": [[1.26, 8.279, 3.483], [9.467, 1.418, 7.092], [0.408, 4.026, 3.942], [8.941, 2.091, 4.295], [8.818, 7.041, 8.082], [5.113, 7.379, 5.672], [7.855, 10.455, 3.277], [9.243, 7.599, 3.081]], "Zr": [[9.42, 5.659, 0.232], [7.006, 8.493, 10.63], [1.714, 1.131, 6.81], [4.516, 10.181, 8.729], [3.412, 4.618, 5.545], [1.896, 1.976, 10.89], [2.696, 8.417, 6.743]]}}, "run_times": ["melt and quench on the learned potential PET-MAD-S 1.6 (with VASP's single points, to correct its pressure), 6 runs (98 to 101 atoms): 3,477 to 7,669 s each on 4 vCPUs (AMD EPYC, Intel Xeon).", "r²SCAN+rVV10 relaxation in VASP, 6 runs (98 to 101 atoms): 256 to 394 s each on 16 vCPUs (AMD EPYC, Intel Xeon).", "r²SCAN response to a field in VASP, 4 runs (98 to 101 atoms): 1,532 to 3,021 s each on 16 vCPUs (AMD EPYC, Intel Xeon).", "r²SCAN+rVV10 force constants in VASP, 4 runs (98 to 101 atoms): 469 to 709 s each on 16 vCPUs (AMD EPYC, Intel Xeon).", "r²SCAN+rVV10 elastic constants in VASP, 5 runs (101 atoms): 713 to 1,086 s each on 16 vCPUs (AMD EPYC, Intel Xeon).", "HSE06 levels in VASP, 4 runs (98 to 101 atoms): 224 to 247 s each on 16 vCPUs (AMD EPYC, Intel Xeon).", "r²SCAN optical spectrum in VASP, 4 runs (98 to 101 atoms): 570 to 1,079 s each on 16 vCPUs (AMD EPYC).", "r²SCAN response to a field in VASP (again, by damped steps, as the Born charges had missed their sum rule) (98 atoms): 2,426 s on 16 vCPUs (AMD EPYC).", "r²SCAN+rVV10 elastic constants in VASP, with no result: 1,171 s on 16 vCPUs (AMD EPYC)."]}